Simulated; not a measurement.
{"property": "core-level binding energies and their shifts (XPS)", "surface": "hydroxylated rutile SnO₂(110), with 4.7 terminal OH and 4.7 bridging OH per nm²", "species": "What this step leaves on the surface.", "step": "Surface group's replacement, on hydroxylated rutile SnO₂(110), with 4.7 terminal OH and 4.7 bridging OH per nm²: EtOH replaces a surface OH with OEt, releasing H₂O", "equation": "OH* + EtOH → OEt* + H₂O", "notation": "A star marks what is bound to the surface.", "molecules": ["EtOH, ethanol", "H₂O, water"], "structure_from": "r²SCAN+rVV10 in our DFT code relaxed it, after a search with a learned potential. In that functional the step's energy is -0.05 eV, where a negative one is downhill. That doesn't show that the step occurs, and the product may have lower forms.", "series": ["Core levels after a step on several surfaces: EtOH replaces a surface OH with OEt, releasing H₂O, changing the surface", "Core levels after a step on hydroxylated rutile SnO₂(110), with 4.7 terminal OH and 4.7 bridging OH per nm²: HY replaces a surface OH with Y, releasing H₂O, changing the molecule HY"], "slab": "The slab was cut from the bulk crystal, with 4 trilayers, of which the lowest 2 are held. Water was split on it, at places that were sought with the learned potential PET-MAD and ranked in r²SCAN+rVV10. Its back has the same ending, which is held too. Here its cell has 108 O, 48 Sn, 28 H and 2 C in all, on 1.29 nm², which makes 0.78 of the added species per nm². Binding on this face changes with the number of layers. On the bare slab, split water is bound about 0.1 eV (6%) more weakly than with five or six.", "definition": "A binding energy is the energy that takes one electron out of that atom's core shell, with the other electrons relaxed and the nuclei held, as in the main line of an X-ray photoelectron spectrum (XPS). It counts from the clean face's vacuum level, with the substrate's own lines held where they are on the clean face, as spectra are aligned in practice. A measured spectrum counts from the sample's Fermi level, and so lies several eV lower, so it's the distances between the lines here, the substrate's included, that compare with one. A shift is this line less the other, so that a positive one is a higher binding energy. Its initial-state part is the change in the depth of the shell's Kohn–Sham level without a hole, and its final-state part is the rest, which is negative where the hole is better screened. Satellites, multiplets and vibrations are left out.", "method": "Plane-wave PAW DFT in VASP 6.6.1, in r²SCAN, HSE06 and PBEsol, all on that one structure, with a cutoff of 450 eV, real-space projectors, Gaussian smearing of 0.05 eV, the Γ point, and the Coulomb kernel cut off across the vacuum. The PAW files are O, Sn_d, H and C. Each energy is the difference of two self-consistent total energies, with and without the hole (ΔSCF). The hole is spherical and has no spin, and the rest of the core is frozen. The runs have no spin. The electron leaves the slab. Our own classical correction turns the thin slab, with a hole in every cell, into a thick solid with one hole. It treats the hole as a charge in a layered dielectric (after Komsa and Pasquarello, Phys. Rev. Lett. 110, 095505, 2013), whose permittivity is the slab's own answer to a field in r²SCAN. With a hole the bands' fillings are held, with few or no empty bands, so VASP's warnings of too few bands and of their order are expected. The energy is minimised until a step gains under 3 meV, or for at most 16 steps (twice, if those still gain over 30), in PBEsol from the ground state's orbitals, and then in each other functional from the last one's. That aims at the state which grows out of the ground state, though where the hole pulls an empty level down, electrons can drift into it. Charges are Bader's, from critic2, and count the hole's own. They're only a rough guide to a shift, since a hole makes its atom's basin swell, and the border between two atoms of one element moves easily. So a species' gain of Bader electrons overstates what the hole draws from the slab, most of all where its atom is bonded to the surface. A bond here is a distance within about 0.4 Å of the sum of two covalent radii.", "scale": "The calculation gives only differences, so each functional is made to match one measured line of each element, which no shift depends on: O 1s at 539.9 eV in H2O gas (as given by Ozaki et al., 2016); C 1s at 290.84 eV in CH4 gas (as given by Wang and Chong, 2025); Sn 3d5/2 at 484.9 eV from the Fermi level in white tin (as given by the X-Ray Data Booklet), with HSE06 made to match r²SCAN on SnMe4 gas instead. ", "known_errors": "Our lab check was on OH, water and small molecules on oxides, half of them on TiO₂. r²SCAN missed 14 measured shifts between two lines of one element in one sample by 0.30 eV on average, or 11% of their mean size (HSE06 by 0.31 eV and PBEsol by 0.29 eV), and by 1.1 at most, and had the right sign in 14 of the 14 of 0.2 eV or more. It missed 4 distances between lines of unlike elements by 0.34 eV on average, or 0.16% (HSE06 by 0.26 eV and PBEsol by 0.53 eV), and by 0.5 at most. That met our own marks. It had no case like this one, with such a species on this sort of substrate, so these values' errors may be larger. The scale of Sn is set in a metallic crystal, and carries over to other materials less well. On such scales r²SCAN's binding energies of gases were off from measurements by -0.1 to +0.1 eV for Sn, -1.2 to -0.3 eV for Ti, -1.1 to -0.3 eV for Cr, +0.3 to +0.4 eV for Fe and +0.2 to +0.9 eV for Co (at most 0.3%), and no other element was tested. A distance between such a line and another element's has that error too, and shifts between like compounds should be surer. On the molecules by which we chose the PAW files, r²SCAN's shifts differed on average from those of all-electron PySCF, whose whole core relaxes, by 0.03 eV for O (2%; 8 molecules; 0.05 eV in the final-state part alone), 0.05 eV for C (1%; 10 molecules; 0.03 eV in the final-state part alone) and 0.03 eV for Sn (1%; 5 molecules; 0.17 eV in the final-state part alone). In tests on a few insulators and semiconductors, a line moved by 0.03 eV on average and 0.16 at most with the holes twice as far apart, at the same coverage (21 holes, in PBEsol); by 0.03 eV on average and 0.10 at most with a thicker slab (9 holes, in PBEsol); by 0.01 eV on average and 0.08 at most with a finer k-mesh (15 holes, in PBEsol); by 0.03 eV on average and 0.13 at most with a cutoff of 600 eV and exact projectors (9 holes, in r²SCAN). Between our thin slabs of one compound, the distance of the substrate's own lines from each other varies by up to about 0.4 eV (0.7 in SrTiO₃). No shift of a surface species from a free molecule was checked against measurements, and such a one also has the error of the face's vacuum level. The lines are for this coverage, and include the field of the species in the other cells. In three PBEsol tests outside metals, a quarter of the coverage moved a line by 0.14 to 0.37 eV, or 14 to 27% of the species' change to the vacuum level. A line also depends on its structure: bonds 0.02 Å shorter moved one molecule's Hf 4f by 0.22 eV.", "substrate": {"about": "Its own lines are of a hole on one atom near the clean slab's middle, which is only 7 Å under its outermost atoms, moved by their initial-state shifts to the mean of that element's atoms there.", "binding_energy_eV": {"Sn 3d5/2": {"r²SCAN": 492.1, "HSE06": 492.29, "PBEsol": 491.76}, "O 1s": {"r²SCAN": 536.0, "HSE06": 536.03, "PBEsol": 535.94}}, "electronic_permittivity_in_the_slab's_middle_in_r²SCAN": 3.9, "change_of_the_vacuum_level_from_the_clean_face's_in_r²SCAN_eV": -0.13}, "lines": [{"line": "O 1s", "atom": "O1", "which_is": "O in C2H5O, bonded to C, and to Sn of the surface", "atoms_like_it_with_itself": 1, "bond_lengths_ang": {"C": [1.44], "surface Sn": [2.02]}, "hydrogen_bonds": ["accepted from O, 1.74 Å from the H", "accepted from O, 2.26 Å from the H"], "height_over_the_clean_face's_outermost_heavy_atom_ang": 0.0, "binding_energy_eV": {"r²SCAN": 536.2, "HSE06": 536.2, "PBEsol": 536.24}, "shifts": [{"from": "the substrate's own line", "eV": {"r²SCAN": 0.2, "HSE06": 0.16, "PBEsol": 0.29}, "initial-state_part_in_r²SCAN_eV": -0.48, "final-state_part_in_r²SCAN_eV": 0.68}, {"from": "free EtOH's O bonded to H and C", "eV": {"r²SCAN": -2.56, "HSE06": -2.57, "PBEsol": -2.6}, "initial-state_part_in_r²SCAN_eV": 0.16, "final-state_part_in_r²SCAN_eV": -2.72}], "in_r²SCAN": {"bader_charge_without_and_with_the_hole_e": [-1.21, -0.73], "species'_gain_of_bader_electrons_with_the_hole": 0.3, "correction_for_the_hole's_images_already_included_eV": 3.11}}, {"line": "C 1s", "atom": "C2", "which_is": "C in C2H5O, bonded to 2 H, O and C", "atoms_like_it_with_itself": 1, "bond_lengths_ang": {"H": [1.09, 1.09], "O": [1.44], "C": [1.51]}, "height_over_the_clean_face's_outermost_heavy_atom_ang": 1.1, "binding_energy_eV": {"r²SCAN": 291.0, "HSE06": 291.06, "PBEsol": 290.89}, "shifts": [{"from": "free EtOH's C bonded to 2 H, O and C", "eV": {"r²SCAN": -1.34, "HSE06": -1.32, "PBEsol": -1.46}, "initial-state_part_in_r²SCAN_eV": 0.12, "final-state_part_in_r²SCAN_eV": -1.46}], "in_r²SCAN": {"bader_charge_without_and_with_the_hole_e": [0.53, -0.61], "species'_gain_of_bader_electrons_with_the_hole": 0.17, "correction_for_the_hole's_images_already_included_eV": 3.27}}, {"line": "C 1s", "atom": "C3", "which_is": "C in C2H5O, bonded to 3 H and C", "atoms_like_it_with_itself": 1, "bond_lengths_ang": {"H": [1.09, 1.09, 1.09], "C": [1.51]}, "height_over_the_clean_face's_outermost_heavy_atom_ang": 1.8, "binding_energy_eV": {"r²SCAN": 289.79, "HSE06": 289.83, "PBEsol": 289.71}, "shifts": [{"from": "free EtOH's C bonded to 3 H and C", "eV": {"r²SCAN": -0.94, "HSE06": -0.91, "PBEsol": -1.05}, "initial-state_part_in_r²SCAN_eV": 0.27, "final-state_part_in_r²SCAN_eV": -1.21}], "in_r²SCAN": {"bader_charge_without_and_with_the_hole_e": [0.01, -1.11], "species'_gain_of_bader_electrons_with_the_hole": 0.12, "correction_for_the_hole's_images_already_included_eV": 3.41}}, {"line": "Sn 3d5/2", "atom": "Sn4", "which_is": "surface Sn bonded to 5 O, and to O of the species", "atoms_like_it_with_itself": 1, "bond_lengths_ang": {"O": [2.07, 2.07, 2.07, 2.09, 2.09], "species O": [2.02]}, "height_over_the_clean_face's_outermost_heavy_atom_ang": -1.9, "binding_energy_eV": {"r²SCAN": 492.12, "HSE06": 492.29, "PBEsol": 491.78}, "shifts": [{"from": "the substrate's own line", "eV": {"r²SCAN": 0.02, "HSE06": 0.0, "PBEsol": 0.02}, "initial-state_part_in_r²SCAN_eV": -0.1, "final-state_part_in_r²SCAN_eV": 0.12}], "in_r²SCAN": {"bader_charge_without_and_with_the_hole_e": [2.55, 2.86], "correction_for_the_hole's_images_already_included_eV": 2.9}}], "agreement_of_the_functionals": {"shifts_whose_sign_they_agree_on": 4, "shifts_whose_sign_they_disagree_on": 0, "other_shifts_within_0.1_eV_of_zero_in_one_or_more": 1, "their_mean_span": "0.09 eV, or 9% of the shifts' mean size"}, "clean_face's_top_atoms'_binding_energies_in_r²SCAN_eV": ["O bonded to H and Sn, 0.0 Å deep: 536.67", "Sn bonded to 6 O, 2.0 Å deep: 492.19", "O bonded to H and 2 Sn, 0.7 Å deep: 537.29", "O bonded to 3 Sn, 1.8 Å deep: 536.32", "O bonded to 3 Sn, 2.2 Å deep: 536.01", "O bonded to 3 Sn, 3.3 Å deep: 536.24"], "structure": {"about": "In Å, with z along the outward normal. The atoms with lines are numbered, and the rest of the species and the slab's nearest atoms follow.", "cell_ang": [[11.709, 0.0, 0.0], [4.018, 10.997, 0.0], [0.0, 0.0, 28.0]], "atoms": ["O1 0.00 0.00 0.00", "C2 -0.02 -0.95 1.08", "C3 1.28 -0.91 1.84", "Sn4 0.17 -0.54 -1.94", "H 1.47 0.08 2.27", "H 2.12 -1.17 1.19", "H 1.26 -1.63 2.66", "H -0.22 -1.95 0.70", "H -0.86 -0.69 1.73", "H -1.11 1.32 -0.23", "O 0.25 -0.67 -4.00", "O -1.89 -0.40 -2.16", "O 0.72 1.44 -2.22", "O -0.39 -2.55 -1.79", "O 2.25 -0.72 -1.81", "H 1.92 1.13 0.38", "O -1.65 2.05 -0.66", "O -2.83 -1.94 -0.01", "O 2.19 -3.44 -0.67", "O 2.51 1.79 -0.02", "Sn 2.78 1.29 -1.96", "Sn -2.47 -2.37 -1.94", "O 4.81 -1.61 -0.67", "H -3.43 -2.61 0.35", "H 2.72 -4.19 -0.26", "H 1.51 3.14 -0.27", "H -3.75 -0.55 -0.26", "O 2.02 -3.21 -3.31"]}, "run_times": ["the ground state of a slab in VASP, in PBEsol and then r²SCAN and then HSE06, with its answer to a field (186 atoms): 4,268 s on 16 vCPUs (Intel Xeon).", "a core hole of a slab in VASP, in PBEsol and then r²SCAN and then HSE06, 4 runs (186 atoms): 3,487 to 3,752 s each on 16 vCPUs (AMD EPYC, Intel Xeon)."]}